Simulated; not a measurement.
{"formula": "TlSr2RuO6", "space_group": "C2/m", "property": "electric field gradients and quadrupole couplings", "method": {"name": "r²SCAN", "program": "dft", "known_error": "In our tests on 74 crystals, none a known magnet or with a U, 83 quadrupole couplings lay typically 10% from the measured ones, but small ones can be far off, and in four salts with nearly degenerate d orbitals Fe's Mössbauer splittings were mostly 1.6 to 3 times too large."}, "notes": ["The gradients are for atoms at rest. Vzz is the tensor's principal value of largest size. A coupling is the size of eQVzz/h, for the isotope's tabulated quadrupole moment Q (Stone, IAEA, INDC(NDS)-0833, 2021). A site's number counts its element's sites in the structure's order.", "Spin–orbit coupling is left out, which can move the gradients at and beside Tl. In our tests it moved some heavy elements' by next to nothing, and Bi's in Bi₂Se₃ by over half.", "We haven't compared a gradient at Tl with measurement, so the known error doesn't cover it.", "The gradients are those of the magnetic state, whose order, uneven filling of the orbitals or slight distortion can give a site a gradient or an asymmetry that the structure's symmetry forbids. Where it makes a site's atoms differ, the largest is given. An NQR line leaves out the hyperfine field of that order, which would split it.", "The remaining notes are on the crystal's structure and ground state.", "The magnetic orders were compared without spin–orbit coupling, which is strong on Ru, and can change which is lowest.", "r²SCAN can choose the wrong magnetic order, or give one to a crystal that really has none."], "caution": "The crystal's structure or ground state is in some doubt; see the notes after the results.", "structure": {"cell": {"a": 9.894, "b": 5.728, "c": 5.855, "beta": 124.71}, "sites": [["Tl", "2a", 0, 0, 0], ["Sr", "4i", 0.2465, 0, 0.7347], ["Ru", "2d", 0, 0.5, 0.5], ["O", "4i", 0.2701, 0, 0.1796], ["O", "8j", 0.0526, 0.2622, 0.3228]], "relaxed_in": "r²SCAN", "starting_structure": "a calculated one, made by putting other elements into a structure from the Materials Project or the Crystallography Open Database and relaxing it with the learned potential PET-OMat"}, "values": {"sites": {"Tl": {"Vzz_1e21_V_per_m2": -4.05, "asymmetry": 0.23}, "Sr": {"Vzz_1e21_V_per_m2": -5.12, "asymmetry": 0.65, "isotope": "87Sr", "quadrupole_coupling_size_MHz": 37.8, "highest_NQR_line_MHz": 6.08}, "Ru": {"Vzz_1e21_V_per_m2": -0.55, "asymmetry": 0.71, "isotope": "101Ru", "quadrupole_coupling_size_MHz": 6.07, "highest_NQR_line_MHz": 1.68}, "O1": {"Vzz_1e21_V_per_m2": 9.79, "asymmetry": 0.02, "Vzz_axis": "at 14° to its shortest bond (to Ru)", "isotope": "17O", "quadrupole_coupling_size_MHz": 6.06, "highest_NQR_line_MHz": 1.82}, "O2": {"Vzz_1e21_V_per_m2": 9.93, "asymmetry": 0.12, "isotope": "17O", "quadrupole_coupling_size_MHz": 6.15, "highest_NQR_line_MHz": 1.84}}}, "ground_state": {"method": "r²SCAN", "program": "dft", "energy_above_hull_meV_per_atom": 16, "magnetic_order": "antiferromagnetic"}, "notes_on_the_results": {"notes": ["By Löwdin's projections, O1's p orbital along the axis of Vzz holds 1.49 electrons, and the two across it 1.72 each on average; O2's p orbital along the axis of Vzz holds 1.49 electrons, and the two across it 1.73 each on average. These counts move charge from anions to cations, so they compare only between sites with like neighbours, and to about 0.03 electron. In our tests such counts followed large changes of a gradient, but not always those of about 10%.", "The remaining notes are on the crystal's structure and ground state.", "In its magnetic order, a distortion shifts atoms by up to 0.01 Å, which is averaged out in the structure that is given.", "Without a U, the gap in r²SCAN of a compound with moments on an open d shell can be several times too narrow."]}, "run_times": {"this_property": ["r²SCAN single point with electric field gradients (20 atoms, 150 k-points, spin-polarised): 88 s on 16 vCPUs (Intel Xeon).", "r²SCAN single point (20 atoms, 150 k-points, spin-polarised): 43 s on 16 vCPUs (AMD EPYC).", "Together these used 35 vCPU-minutes."]}}